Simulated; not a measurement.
{"formula": "Ba2ScRhO6", "space_group": "Fm-3m", "property": "plasma frequency and Fermi velocity", "method": {"name": "r²SCAN", "program": "The DFT code and BoltzTraP2 26.3.1", "known_error": "In our tests on 28 metals, its plasma frequencies missed the measured ones by 13% in the median and were mostly too high, most of all in the magnets Fe and FeSn, at 1.7 and 2.6 times the measured."}, "notes": ["BoltzTraP2 interpolated the bands from 145 irreducible k-points. The sums over the Fermi surface are at 300 K, without spin–orbit coupling. The plasma frequency is Drude's, unscreened. All electrons are taken to have one mean free path λ, which isn't calculated. Correlations that make electrons heavier are left out.", "These are the figures of the magnetic order that is given, and can change much with that order.", "The remaining notes are on the crystal's structure and ground state.", "Without a U, r²SCAN can turn an insulating oxide or halide with moments into a metal.", "r²SCAN can give a metal moments that are too large, or that the real one lacks, and can choose the wrong order."], "caution": "The crystal's structure or ground state is in some doubt; see the notes after the results.", "structure": {"cell": {"a": 8.126}, "sites": [["Ba", "8c", 0.25, 0.25, 0.25], ["Sc", "4a", 0, 0, 0], ["Rh", "4b", 0.5, 0.5, 0.5], ["O", "24e", 0.2579, 0, 0]], "relaxed_in": "r²SCAN", "starting_structure": "a calculated one from the Alexandria database"}, "values": {"plasma_frequency_eV": 1.7, "rms_fermi_velocity_1e5_m_per_s": 2.12, "resistivity_times_mean_free_path_1e-16_ohm_m2": 40.1, "spin_polarisation_of_current_percent": -100}, "ground_state": {"method": "r²SCAN", "program": "dft", "energy_above_hull_meV_per_atom": 0, "magnetic_order": "ferromagnetic"}, "notes_on_the_results": {"notes": ["The mean plasma frequency is 0.00 eV for the majority spin and 1.70 eV for the minority spin, which add in squares. In these sums the two spins have 0.00 and 0.33 states per eV and atom. With one relaxation time, the current's spin polarisation is 100%, in favour of the minority spin.", "The remaining notes are on the crystal's structure and ground state.", "The Rh ions lie on a symmetry axis and, by a rough count from the net moment, may have their d level partly filled. Uniform strains that split it led to no clearly lower state, but no run started from a Jahn–Teller distortion that alternates from ion to ion. So r²SCAN could have missed a gap that needs such a distortion, or an order of the orbitals or charges.", "The ground state leaves out spin–orbit coupling, which is strong on Rh, and can change or remove the moments, and with them the order and any gap."]}, "run_times": {"this_property": ["r²SCAN single point with band energies, 5 runs (10 atoms, 1,024 k-points, spin-polarised): from 10 s (bands at 29 k-points) to 20 s (bands at 320 k-points) on 16 vCPUs (AMD EPYC), summing to 74 s.", "BoltzTraP2, band interpolation and Boltzmann transport, 3 runs (10 atoms, 5 bands): from 3 s (72 irreducible k-points) to 4 s (145 irreducible k-points) on 4 vCPUs (AMD EPYC), summing to 11 s.", "Together these used 20 vCPU-minutes."]}}